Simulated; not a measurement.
{"formula": "MgMoN2", "space_group": "P6_3/mmc", "property": "refractive index and optical absorption", "method": {"name": "r²SCAN by independent particles, moved to HSE06's gap, without excitons, local fields, phonons or spin–orbit coupling", "program": "dft", "known_error": "In our tests on 54 crystals with direct gaps over 1.2 eV, it missed the refractive index measured below the gap by 3% on average, while Abbe numbers were about a quarter too high, and absorption near the edge was often only half the measured."}, "notes": ["The onsets share the error of HSE06's gap. In our tests on 150 semiconductors to which it gave 1 to 4 eV, HSE06 missed the measured gap by 0.3 eV on average, and was up to about 1 eV too narrow in ionic ones."], "caution": "Some of these results are doubtful; see the notes after them.", "structure": {"cell": {"a": 2.909, "c": 10.527}, "sites": [["Mg", "2a", 0, 0, 0], ["Mo", "2c", "1/3", "2/3", 0.25], ["N", "4f", "1/3", "2/3", 0.6275]], "relaxed_in": "r²SCAN", "starting_structure": "a measured one from the Crystallography Open Database"}, "values": {"refractive_index_at_long_wavelengths": 3.23, "electronic_permittivity": 10.4, "refractive_index_at_589_nm": 3.61, "refractive_index_at_589_nm_by_polarisation": {"across c": 3.95, "along c": 2.81}, "birefringence_at_long_wavelengths": 0.772, "birefringence_at_589_nm": 1.138, "abbe_number": null, "onset_of_direct_absorption_at_1_per_μm_eV": 2.39, "onset_above_band_gap_eV": 1.15, "onset_of_direct_absorption_at_10_per_μm_eV": 2.85, "direct_absorption_at_589_nm_per_μm": 0, "efficiency_of_an_ideal_solar_cell_0.5_μm_thick_by_direct_absorption_percent": 6.3}, "ground_state": {"method": "r²SCAN", "program": "dft", "energy_above_hull_meV_per_atom": 0, "magnetic_order": "none"}, "notes_on_the_results": {"notes": ["Every transition is moved up by 0.60 eV, which makes the least direct gap 2.38 eV, as in HSE06. The band gap in HSE06 is 1.24 eV, and without phonons nothing is absorbed between the two.", "The transition across r²SCAN's least direct gap, at Γ, is allowed: its Kane energy 2|p|²/m is 3.8 eV, as a mean over polarisations (5.7 across c and 0.00 along c). That is summed over the 2 transitions within about 0.03 eV of the lowest.", "Some polarisation reaches 1 per μm at 2.38 eV, and at 2.97 eV all of them do, a spread of 0.59 eV. By axis, it is first reached at 2.38 eV across c and 2.97 eV along c.", "Up to 9 eV, the mean ε₂, smoothed, has peaks of 17 at 4.4 eV, 13 at 6.6 eV and 12 at 7.9 eV.", "The mean index rises by 0.4507 from 656 to 486 nm, for an Abbe number of 5.8, which doesn't count, since the crystal absorbs at or near those wavelengths.", "Sunlight (AM1.5G) offers 37.9 mA/cm² above the band gap of 1.24 eV, of which a film 500 nm thick on a mirror, with no reflection at its front, absorbs 7.5. With only the radiative loss of a perfect absorber with that gap, a film's efficiency would be 6.3%. That counts only direct absorption. With so indirect a gap a real film also absorbs with a phonon's help, as silicon does, and could be far more efficient.", "The remaining notes are on the crystal's structure and ground state.", "At its size, the gap in r²SCAN is typically 20 to 40% too narrow, by our tests, and can be under half the real one."]}, "run_times": {"this_property": ["HSE06 single point with band energies (8 atoms, 243 k-points, bands at 1 k-point): 13 s on 16 vCPUs (AMD EPYC).", "HSE06 single point (8 atoms, 243 k-points): 12 s on 16 vCPUs (AMD EPYC).", "r²SCAN single point with independent-particle optics, 2 runs (8 atoms, 576 k-points): 4 s (1 k-point for the optics, 22 empty bands) and 2.2 min (30 empty bands) on 4 vCPUs (AMD EPYC).", "Together these used 16 vCPU-minutes."]}}